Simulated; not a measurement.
{"material": "amorphous SiO₂/largely crystalline HfO₂ with an oxide layer of 50% Lu and 50% Sc", "family": "dipole layers between amorphous silica and largely crystalline hafnia", "design": {"dopant": "Sc", "codopant": "Lu", "share": 50}, "added_cations_1e14_per_cm2": {"Lu": 3.63, "Sc": 3.63}, "method": "Learned potentials made this structure. NEP89 quenched the two films, and PET-MAD relaxed them, and then, with every mass set to 25 u, melted the middle of the stack at 5000 K, held it at 3200 K for 4.5 ps, cooled it to 1400 K in 9 ps and then to 100 K, and relaxed it. r²SCAN at 500 eV (PAW, Γ point, dipole correction) then relaxed it for up to 12 steps, towards 0.12 eV/Å. Atoms tagged 0 stayed where the potentials put them, and those tagged 2 moved as one body. The undoped stacks' and crystalline oxides' values were calculated beforehand in the DFT code, with the same PAW files. A threshold shift is the vacuum step of a blank, which is the same stack with a layer of HfO₂, less this stack's.", "check_against_measurements": "This method missed its check: for six elements, differences between mean shifts were 0.32 V off, where 0.25 was allowed and predicting no change gives 0.44. That supports a large change's direction, and not its size. The other quantities are unchecked. No measured shift was compared for Lu. Measured with Sc alone, in other stacks: −0.05 V for a whole film of its oxide, with fixed charge taken out (Adachi et al., ECS Transactions 11(4), 157, 2007).", "limits": "There is no silicon channel, gate metal or fixed charge, and the layer was put at the interface by hand. The potentials have no explicit long-range electrostatics. PET-MAD's energies favour large dipoles more than r²SCAN's do, so it probably exaggerates differences between layers. The slab's free faces can set its gap. The melt's height is fixed by an assumed volume for each oxide, which the added thickness mostly repeats.", "note": "This is one small glass. Its step scatters from glass to glass by 0.6 to 1.2 V, depending on the layer, so only the mean of many is a prediction. A state's shares are as the DFT code divides it among the atoms, and another division would give other shares.", "zero_of_the_shifts": "The blank only adds HfO₂ to HfO₂, which should shift nothing, yet its vacuum step lies 0.26 ± 0.05 V from that of the stack with no layer, for an unknown cause. So the zero of these shifts is unsure by about that much, and those from the blank were mostly more negative than the measured ones. This layer's mean shift is negative from the blank and positive from the stack with no layer, so the calculation doesn't show which way it moves a threshold.", "threshold_shift_of_all_cells_V": {"mean": -0.151, "standard_error": 0.079, "cells": 128, "mean_from_the_stack_with_no_layer": 0.113}, "r2SCAN": {"vacuum_step_hafnia_less_silica_eV": -1.477, "slab_gap_eV": 4.09, "highest_filled_state_shares": {"Si": 0.0, "O": 0.91, "Hf": 0.05, "Lu": 0.04, "Sc": 0.0}, "lowest_empty_state_shares": {"Si": 0.01, "O": 0.35, "Hf": 0.16, "Lu": 0.01, "Sc": 0.48}, "threshold_shift_V": -0.129, "largest_force_left_eV_per_angstrom": 0.097, "dopants": {"Lu": {"effective_coordination_number": 5.55, "oxygen_bond_angstrom": 2.222, "share_of_its_oxygens_on_Si": 0.63, "share_of_its_oxygens_on_Hf": 0.53}, "Sc": {"effective_coordination_number": 4.3, "oxygen_bond_angstrom": 2.035, "share_of_its_oxygens_on_Si": 0.67, "share_of_its_oxygens_on_Hf": 0.53}}, "Si_O_Si_bridges": 37, "oxygens_on_one_Si": 22, "O_O_bonds": 0}, "structure_from_the_learned_potentials": {"cell_angstrom": [10.5, 10.5, 29.0], "elements": "Si Si O O Si O O Si O Si Si Si O O O O Si Si O O O O Si O O O O O Si O Si O O O O O Si O Si O Si O O O O O O O O O Si O Si Si Si Si O Si O O O O O Si Si O O O O O O Si O Hf O Hf O O O O O O O O O Hf O Hf Hf O O O O O O Hf Hf O Hf Hf O O O O O O Hf Hf O Hf Hf Hf O O Hf O Hf O O Hf O Hf O O Hf Hf O Hf O O O O O O Hf O O O O Hf O Hf O O O O O O Lu Sc Lu Sc Sc Sc O O O O Lu O O Lu O O", "tags": "01100001000110100010110101011010010101101011100000010111000111101101010122212111112121121221121211112112222111212221222222221211222111221122111111111111111111111111", "positions_angstrom": [[4.136, 7.156, 6.34], [7.96, 0.557, 11.713], [7.556, 1.734, 10.61], [8.192, 3.64, 8.658], [0.783, 10.255, 5.992], [3.46, 0.611, 9.024], [5.888, 6.121, 8.558], [5.715, 7.325, 14.814], [10.328, 5.417, 7.936], [1.398, 2.364, 6.485], [1.23, 7.497, 5.911], [10.47, 6.674, 13.228], [8.757, 9.748, 11.068], [1.045, 3.868, 6.061], [3.087, 2.748, 10.435], [9.166, 0.664, 8.857], [3.33, 0.616, 7.416], [4.938, 7.411, 8.955], [8.924, 9.912, 15.153], [4.761, 0.127, 6.877], [2.438, 8.011, 11.664], [6.951, 4.118, 13.655], [5.347, 4.935, 7.536], [3.283, 0.205, 11.463], [4.253, 4.158, 8.445], [5.227, 1.977, 13.861], [7.31, 9.97, 7.093], [9.828, 7.555, 12.022], [8.88, 8.119, 10.844], [4.71, 5.647, 6.22], [8.408, 3.072, 10.165], [0.608, 2.029, 7.866], [0.932, 1.259, 5.356], [1.158, 0.799, 10.135], [3.703, 7.352, 7.898], [3.19, 5.314, 10.851], [5.804, 9.42, 7.161], [5.432, 4.099, 10.832], [2.103, 6.446, 11.254], [8.168, 1.87, 6.711], [0.006, 1.499, 9.265], [9.794, 10.191, 6.588], [7.221, 4.917, 17.518], [6.58, 10.281, 12.248], [4.29, 6.946, 15.514], [0.265, 6.257, 5.467], [1.03, 7.616, 7.54], [5.348, 8.243, 6.093], [2.071, 10.156, 7.01], [5.714, 8.797, 8.665], [7.937, 3.423, 7.084], [9.994, 2.669, 10.252], [8.584, 0.428, 7.335], [2.733, 1.178, 10.315], [4.006, 4.081, 10.115], [0.602, 2.799, 15.425], [6.418, 3.913, 6.908], [10.377, 4.962, 6.374], [2.784, 7.264, 5.483], [4.696, 7.439, 10.522], [0.838, 2.978, 13.866], [8.372, 4.225, 11.299], [9.466, 5.573, 13.858], [0.256, 6.779, 8.705], [2.774, 9.446, 12.364], [7.412, 7.441, 11.109], [2.973, 2.084, 6.787], [9.51, 7.648, 9.39], [0.846, 8.879, 5.14], [1.223, 6.485, 9.918], [8.918, 4.305, 6.13], [5.951, 3.22, 14.557], [3.5, 0.221, 23.795], [10.119, 7.219, 22.332], [5.986, 1.97, 22.032], [0.585, 3.829, 18.607], [5.983, 5.469, 22.039], [4.207, 4.87, 17.856], [7.466, 2.218, 18.288], [7.073, 6.88, 15.596], [2.33, 3.379, 19.443], [2.034, 6.636, 16.82], [0.734, 8.968, 22.04], [1.517, 5.684, 19.267], [0.732, 5.47, 22.045], [0.361, 6.998, 18.152], [10.218, 1.951, 18.165], [2.206, 1.97, 23.424], [6.023, 0.073, 18.447], [8.748, 3.718, 23.8], [8.709, 1.975, 21.836], [7.391, 0.256, 19.946], [9.998, 0.203, 20.177], [3.462, 1.976, 21.84], [9.374, 7.44, 16.78], [10.119, 3.719, 22.329], [3.672, 1.978, 19.732], [4.09, 7.219, 20.03], [0.819, 0.132, 17.882], [8.79, 1.85, 19.752], [5.984, 8.968, 22.036], [1.663, 8.654, 18.58], [9.876, 3.558, 20.172], [3.46, 8.967, 21.843], [3.497, 3.719, 23.798], [8.706, 5.468, 21.844], [2.205, 5.468, 23.428], [3.303, 9.084, 19.707], [6.887, 0.107, 16.671], [8.676, 9.124, 19.68], [2.205, 8.968, 23.427], [0.372, 9.675, 14.707], [8.748, 0.222, 23.79], [8.746, 7.219, 23.802], [7.454, 8.968, 23.424], [1.671, 9.589, 16.235], [10.122, 0.22, 22.323], [6.307, 3.718, 23.85], [3.457, 5.468, 21.842], [7.456, 1.97, 23.42], [3.497, 7.218, 23.797], [4.872, 0.22, 22.326], [6.309, 0.221, 23.85], [1.057, 3.718, 23.856], [3.442, 5.295, 19.702], [7.454, 5.468, 23.427], [6.868, 2.657, 15.795], [5.937, 3.568, 17.442], [1.059, 0.22, 23.85], [1.056, 7.221, 23.86], [6.306, 7.22, 23.852], [6.011, 8.932, 15.036], [4.653, 0.125, 20.21], [4.363, 9.24, 17.985], [4.868, 3.719, 22.324], [8.708, 8.965, 21.842], [4.753, 3.728, 20.212], [9.886, 7.524, 19.883], [0.734, 1.971, 22.036], [4.869, 7.217, 22.326], [4.838, 1.782, 18.115], [7.818, 8.717, 16.41], [7.156, 8.677, 18.393], [2.27, 0.554, 19.204], [5.772, 6.892, 13.241], [0.433, 1.179, 15.874], [8.695, 1.362, 12.902], [10.086, 5.187, 17.632], [9.338, 3.417, 13.199], [5.52, 0.081, 13.92], [6.661, 5.334, 11.88], [3.217, 5.102, 16.182], [3.117, 8.249, 16.659], [5.741, 8.379, 11.832], [9.488, 3.29, 15.548], [0.429, 7.741, 14.352], [1.525, 10.034, 13.18], [4.173, 9.234, 13.199], [8.571, 1.435, 16.424], [1.251, 5.901, 12.539], [1.591, 3.588, 16.482], [8.651, 5.438, 16.073], [4.889, 4.061, 15.5], [9.466, 9.85, 17.827]]}, "structure_after_r2SCAN": {"cell_angstrom": [10.5, 10.5, 29.0], "elements": "Si Si O O Si O O Si O Si Si Si O O O O Si Si O O O O Si O O O O O Si O Si O O O O O Si O Si O Si O O O O O O O O O Si O Si Si Si Si O Si O O O O O Si Si O O O O O O Si O Hf O Hf O O O O O O O O O Hf O Hf Hf O O O O O O Hf Hf O Hf Hf O O O O O O Hf Hf O Hf Hf Hf O O Hf O Hf O O Hf O Hf O O Hf Hf O Hf O O O O O O Hf O O O O Hf O Hf O O O O O O Lu Sc Lu Sc Sc Sc O O O O Lu O O Lu O O", "tags": "01100001000110100010110101011010010101101011100000010111000111101101010122212111112121121221121211112112222111212221222222221211222111221122111111111111111111111111", "positions_angstrom": [[4.136, 7.156, 6.34], [7.935, 0.444, 11.695], [7.552, 1.646, 10.602], [8.192, 3.64, 8.658], [0.783, 10.255, 5.992], [3.46, 0.611, 9.024], [5.888, 6.121, 8.558], [5.687, 7.076, 14.804], [10.328, 5.417, 7.936], [1.398, 2.364, 6.485], [1.23, 7.497, 5.911], [10.479, 6.512, 13.202], [8.733, 9.65, 11.035], [1.045, 3.868, 6.061], [3.086, 2.704, 10.453], [9.166, 0.664, 8.857], [3.33, 0.616, 7.416], [4.938, 7.411, 8.955], [8.92, 9.629, 15.107], [4.761, 0.127, 6.877], [2.432, 7.909, 11.711], [6.977, 3.937, 13.7], [5.347, 4.935, 7.536], [3.257, 0.115, 11.448], [4.253, 4.158, 8.445], [5.234, 1.791, 13.713], [7.31, 9.97, 7.093], [9.802, 7.476, 12.075], [8.86, 8.02, 10.876], [4.71, 5.647, 6.22], [8.393, 3.0, 10.148], [0.608, 2.029, 7.866], [0.932, 1.259, 5.356], [1.155, 0.759, 10.128], [3.703, 7.352, 7.898], [3.227, 5.265, 10.837], [5.804, 9.42, 7.161], [5.453, 4.008, 10.816], [2.112, 6.367, 11.229], [8.168, 1.87, 6.711], [0.02, 1.476, 9.26], [9.794, 10.191, 6.588], [7.139, 4.632, 17.384], [6.587, 10.147, 12.275], [4.289, 6.623, 15.515], [0.265, 6.257, 5.467], [1.03, 7.616, 7.54], [5.348, 8.243, 6.093], [2.071, 10.156, 7.01], [5.714, 8.797, 8.665], [7.937, 3.423, 7.084], [9.991, 2.63, 10.258], [8.584, 0.428, 7.335], [2.73, 1.132, 10.328], [4.021, 4.022, 10.109], [0.614, 2.497, 15.375], [6.418, 3.913, 6.908], [10.377, 4.962, 6.374], [2.784, 7.264, 5.483], [4.659, 7.449, 10.513], [0.903, 2.735, 13.83], [8.371, 4.12, 11.309], [9.48, 5.39, 13.808], [0.256, 6.779, 8.705], [2.777, 9.362, 12.363], [7.401, 7.327, 11.144], [2.973, 2.084, 6.787], [9.505, 7.588, 9.42], [0.846, 8.879, 5.14], [1.269, 6.469, 9.876], [8.918, 4.305, 6.13], [5.959, 2.972, 14.513], [3.456, -0.221, 23.762], [10.076, 6.776, 22.299], [5.942, 1.527, 21.998], [0.568, 3.444, 18.584], [5.94, 5.026, 22.006], [4.188, 4.471, 17.841], [7.554, 2.025, 18.247], [7.085, 6.611, 15.494], [2.322, 2.945, 19.39], [1.993, 6.252, 16.772], [0.691, 8.525, 22.006], [1.502, 5.268, 19.223], [0.688, 5.027, 22.012], [0.321, 6.581, 18.108], [10.224, 1.548, 18.146], [2.163, 1.527, 23.39], [5.952, -0.43, 18.408], [8.704, 3.275, 23.767], [8.665, 1.532, 21.803], [7.361, -0.128, 19.841], [9.97, -0.226, 20.139], [3.418, 1.534, 21.806], [9.381, 7.074, 16.715], [10.076, 3.276, 22.296], [3.672, 1.552, 19.69], [4.076, 6.788, 20.019], [0.788, -0.261, 17.885], [8.773, 1.461, 19.708], [5.941, 8.526, 22.003], [1.632, 8.231, 18.551], [9.875, 3.14, 20.157], [3.416, 8.524, 21.81], [3.454, 3.276, 23.765], [8.662, 5.026, 21.81], [2.162, 5.025, 23.395], [3.26, 8.643, 19.683], [6.922, -0.214, 16.703], [8.645, 8.71, 19.634], [2.162, 8.525, 23.394], [0.38, 9.451, 14.686], [8.704, -0.221, 23.757], [8.703, 6.776, 23.769], [7.411, 8.525, 23.391], [1.667, 9.295, 16.228], [10.079, -0.223, 22.29], [6.263, 3.275, 23.816], [3.413, 5.026, 21.809], [7.413, 1.527, 23.387], [3.453, 6.776, 23.764], [4.829, -0.223, 22.292], [6.266, -0.222, 23.816], [1.013, 3.275, 23.822], [3.419, 4.867, 19.669], [7.411, 5.025, 23.394], [6.827, 2.28, 15.727], [5.94, 3.215, 17.418], [1.016, -0.223, 23.817], [1.013, 6.778, 23.826], [6.263, 6.777, 23.819], [5.969, 8.68, 15.045], [4.624, -0.323, 20.182], [4.32, 8.79, 17.963], [4.825, 3.276, 22.291], [8.665, 8.522, 21.808], [4.733, 3.298, 20.185], [9.844, 7.108, 19.836], [0.691, 1.528, 22.003], [4.826, 6.774, 22.293], [4.88, 1.362, 18.1], [7.853, 8.403, 16.36], [7.132, 8.256, 18.332], [2.268, 0.123, 19.172], [5.686, 6.714, 13.217], [0.416, 0.888, 15.825], [8.695, 1.217, 12.885], [10.022, 4.786, 17.616], [9.428, 3.236, 13.125], [5.555, -0.085, 13.981], [6.676, 5.198, 11.931], [3.211, 4.74, 16.16], [3.044, 7.879, 16.612], [5.725, 8.264, 11.867], [9.5, 3.006, 15.47], [0.517, 7.516, 14.346], [1.52, 9.913, 13.19], [4.174, 9.154, 13.204], [8.569, 1.152, 16.384], [1.222, 5.747, 12.452], [1.586, 3.251, 16.468], [8.622, 5.114, 15.998], [4.876, 3.741, 15.479], [9.447, 9.43, 17.799]]}, "run_times": ["melt and quench of 2 cells with the learned potential PET-MAD, 64 runs (164 atoms): 2,068 to 5,318 s each on 4 vCPUs (AMD EPYC, Intel Xeon).", "r²SCAN relaxation, 128 runs (164 atoms): 130 to 958 s each on 16 vCPUs (AMD EPYC, Intel Xeon).", "HSE06 single point, 4 runs (164 atoms): 495 to 709 s each on 16 vCPUs (AMD EPYC)."]}